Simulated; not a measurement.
{"material": "amorphous Si₆₀Al₃₂Zr₈ oxynitride with 51% N", "nominal_atomic_percent": {"Al": 12.98, "N": 30.32, "O": 29.13, "Si": 24.33, "Zr": 3.24}, "how_its_cells_were_made": "The learned potential PET-MAD-S 1.6 cooled 6 melts of about 99 atoms (starting temperature 3700 to 4200 K) at 82 to 93 K/ps, with its pressure corrected to DFT's, to 45% of their starting temperature, and then to 300 K in a few ps. VASP, in r²SCAN+rVV10 without spin, then relaxed each glass's atoms and volume at 0 K. Springs kept the hot anions from pairing. So fast a quench leaves more disorder than a real glass has, and the composition may really crystallise or unmix.", "cell": "Number 3 of 6. One cell's values scatter about the glass's.", "atoms_in_the_cell": {"Al": 12, "N": 30, "O": 29, "Si": 24, "Zr": 4}, "structure": {"method": "A learned potential's quench, last relaxed in r²SCAN+rVV10 by our DFT code.", "cubic_cell_side_angstrom": 10.545, "positions_angstrom": {"Al": [[10.0, 1.57, 8.16], [3.3, 1.95, 10.45], [8.25, 4.56, 0.04], [0.98, 2.67, 5.7], [7.71, 9.84, 2.17], [9.25, 7.92, 4.47], [9.47, 0.27, 10.49], [5.17, 9.45, 3.86], [7.35, 7.39, 9.14], [2.41, 1.58, 7.53], [7.61, 10.42, 7.92], [1.5, 7.36, 8.05]], "N": [[7.03, 2.72, 4.93], [5.81, 6.48, 6.79], [6.52, 0.94, 8.86], [7.87, 0.75, 6.2], [6.41, 5.43, 4.14], [1.27, 5.94, 9.14], [6.03, 3.82, 2.42], [7.58, 8.07, 0.35], [3.67, 1.23, 8.8], [7.92, 0.44, 0.77], [5.15, 0.77, 4.16], [9.86, 2.01, 5.12], [10.08, 4.47, 0.1], [10.28, 7.24, 0.75], [2.03, 3.44, 10.09], [9.03, 8.36, 2.63], [0.17, 10.17, 1.18], [7.9, 5.67, 1.58], [7.94, 5.53, 8.9], [4.37, 3.48, 4.8], [7.21, 8.68, 7.87], [7.95, 0.2, 3.76], [7.75, 7.53, 5.36], [3.58, 2.81, 1.51], [0.81, 0.75, 7.17], [9.01, 3.03, 7.54], [0.96, 2.52, 1.7], [1.51, 4.37, 5.15], [5.19, 6.67, 1.82], [5.2, 8.77, 5.6]], "O": [[4.97, 1.3, 6.58], [2.53, 0.46, 0.57], [1.76, 5.46, 1.2], [1.83, 0.35, 3.21], [1.19, 8.33, 2.98], [2.64, 1.74, 5.67], [2.7, 7.99, 0.7], [0.41, 8.62, 7.58], [3.51, 5.08, 8.1], [10.42, 6.66, 4.69], [1.59, 3.23, 7.6], [1.84, 6.67, 6.46], [3.57, 6.21, 4.62], [3.08, 8.24, 8.21], [5.07, 9.22, 0.17], [5.19, 4.37, 10.54], [9.17, 0.09, 8.73], [10.39, 1.78, 9.9], [5.67, 6.97, 9.75], [10.21, 5.41, 7.01], [2.9, 4.73, 2.91], [10.0, 9.62, 5.27], [5.47, 1.75, 0.52], [3.55, 8.79, 3.39], [7.91, 4.84, 6.22], [7.65, 2.97, 10.43], [6.17, 9.02, 2.46], [1.96, 9.37, 5.43], [5.56, 3.28, 8.04]], "Si": [[0.66, 5.75, 5.75], [2.28, 3.82, 1.59], [9.11, 0.47, 4.95], [2.12, 9.41, 3.81], [8.39, 2.54, 6.01], [8.81, 4.76, 7.61], [0.7, 9.75, 6.49], [5.97, 3.78, 4.12], [6.77, 1.03, 4.69], [0.53, 5.85, 0.11], [3.09, 4.62, 4.54], [2.1, 4.48, 8.69], [6.42, 5.52, 2.4], [5.14, 3.24, 1.16], [1.34, 0.8, 1.7], [0.43, 3.07, 0.15], [8.61, 7.19, 1.35], [0.04, 8.59, 1.81], [5.23, 1.7, 8.15], [4.24, 1.81, 5.22], [6.97, 1.48, 10.42], [7.02, 6.02, 5.56], [6.57, 8.15, 6.44], [5.89, 7.89, 0.71]], "Zr": [[3.22, 6.83, 2.3], [3.94, 7.34, 6.34], [5.46, 5.11, 8.71], [3.35, 9.34, 9.98]]}}, "density": {"method": "The volume that VASP's r²SCAN+rVV10 gave after the learned potential's quench.", "known_error": "It was 4% from the measured density (root mean square) in 45 oxide glasses and dense films.", "g_per_cm3": 3.18}, "thermal_conductivity": {"method": "Calculated by the harmonic theory of Allen and Feldman, in r²SCAN+rVV10 without spin, by our plane-wave PAW DFT code. That relaxed the cell's atoms again at its volume, to 0.003 eV/Å, and found its force constants by perturbation theory, at 500 eV and Γ. They were interpolated to 4×4×4 wavevectors, with the long-ranged forces of the Born charges. A mode's diffusivity sums its couplings to the others by the heat flux, and we gave that sum's delta function a Gaussian's standard deviation of 1.6 meV, which is four spacings of the lower half of the modes. The modes have Bose–Einstein statistics, and the structure is frozen at every temperature. Anharmonicity, the long free paths of sound waves, any electrons' heat and a film's interfaces are left out.", "known_error": "It usually reads low, and it failed its check on films. For about 55 bulk oxide glasses at room temperature, it gave a median 0.8 of the measured value, and 0.65 to 1.1 for eight in ten. About a quarter of those were measured as diffusivities, which we multiplied by our own heat capacities. For 19 oxide and nitride films the median was 0.8 too, but that range was 0.5 to 1.6, and it predicted the changes between one laboratory's films no better than assuming none. In–Zn and In–Ga–Zn oxides read 0.45 to 0.75, and no oxide of Hf or Zr could be checked. Other temperatures are nearly unchecked, and the cold values can be much lower still, as Si₃N₄'s was at 100 K.", "at_300_k_w_per_m_k": 1.14, "along_x_y_and_z_at_300_k_w_per_m_k": [1.13, 1.19, 1.12], "by_temperature_w_per_m_k": {"100 K": 0.46, "150 K": 0.711, "200 K": 0.9, "250 K": 1.04, "300 K": 1.14, "400 K": 1.29, "500 K": 1.37, "600 K": 1.42}}, "dielectric_response": {"method": "Perturbation theory in r²SCAN+rVV10 by our DFT code, on a shifted 2×2×2 mesh, with the ions' part from the harmonic modes at Γ. One soft mode can dominate that part in a cell.", "known_error": "These weren't themselves checked against measurements. In 356 oxide cells both constants were a median 2% above those of a method in VASP, whose static constant erred by about 25% against measured oxides. That one was 1.6 to 1.8 times too high for five of nine films with much La or Zr, and only 0.4 to 0.6 of the four highest measured constants, those of Nb₂O₅, SrTa₂O₆, LaLuO₃ and a bismuth borate.", "electronic_dielectric_constant": 3.53, "static_dielectric_constant": 9.8, "mean_born_charges_e": {"Al": 2.81, "N": -2.3, "O": -2.07, "Si": 3.2, "Zr": 4.59}}, "run_times": ["r²SCAN+rVV10 relaxation, perturbation theory with a field and Allen–Feldman sums in our DFT code (99 atoms): 387 s on 16 vCPUs (AMD EPYC)."]}